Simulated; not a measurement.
{"step": "Al(CH3CH(CH2)CH3)2(dmap)* → Al(CH3CH(CH2)CH3)2* + dmap*", "abbreviations": {"CH3CH(CH2)CH3": "isobutyl, C4H9", "dmap": "1-dimethylamino-2-propoxide, C5H12NO"}, "face": "NiAl(100)", "about": "Part of a network of reactions for the thermal atomic layer deposition of NiAl on itself. The slab was cut from the crystal at rev-vdW-DF2's lattice (a = 2.881 Å), and is 8.6 Å thick, with its lowest 57% of atoms held and Al outermost. In rev-vdW-DF2 its surface energy is 26% above that of the lowest face that was tried, (110), at chemical potentials midway between those of the film's equilibria with its two neighbouring solids. In rev-vdW-DF2's tests of this slab with Cl, CO and an adatom, a finer k-mesh than the energies' moved an energy of adsorption by up to 0.02 eV (1.4%), a wider cell (where the site was the same) by 0.007 eV (0.4%), and more held layers by 0.03 eV (1.9%), where the percentages are of those energies' mean size.", "method": "Plane-wave PAW DFT in our DFT code. rev-vdW-DF2 made the structures and vibrations, from starts that learned potentials proposed, and r²SCAN+rVV10, optB88-vdW and RPBE are single points on those structures. optB88-vdW is close kin to rev-vdW-DF2, so their agreement shows little, and RPBE has no dispersion, so it binds large fragments too weakly. A star marks what is adsorbed. Each fragment is alone in its cell on a clean face, where a film that grows is crowded and rough. Energies are electronic, with no zero-point energy unless they say so. The slab is Al72Ni54, with its lowest 72 atoms held, in a cell of 1.49 nm² by 30 Å, with a dipole correction. Its k-mesh is 2×2 shifted for structures and 3×3 shifted for energies, which are extrapolated from a Gaussian smearing of 0.2 eV. Each energy had a search for lower electronic states. rev-vdW-DF2's also tested for a magnet, and the other methods have spin only where it found one. Wavenumbers are with the slab held still, so by the reduced mass the stretch of a bond to one of its atoms is too low, by up to about half where that atom is much the lighter. Reactants and products are each at their lowest found, and apart, from runs that aren't among those timed here. Free molecules and solids were relaxed in rev-vdW-DF2 too, in cells and meshes of their own, and each method has one cutoff for them and the slab. Atoms count as bonded within 1.22 times the sum of their covalent radii plus 0.1 Å, and hollows of different stacking aren't told apart.", "search": "The learned potential PET-MAD began 32 scans, and refined the lowest, which it also tried at 24 other places. Another learned potential climbed from 32 copies of the lowest tops. DFT tried 2 of the lowest paths, and a lower one may exist. Moves between sites and conformers are taken to be faster than the step. One calculator jumped between all these structures, which is the likely cause of any warning on its trajectory's energy.", "known_errors": ["Against 15 barriers of small molecules on Ru, Rh, Ir and NiAl, derived from measurements (three are those of functionals that match molecular beams, one of them RPBE), the mean absolute error was 0.41 eV (46% of the mean size) in rev-vdW-DF2, 0.50 (55%) in r²SCAN+rVV10, 0.35 (39%) in optB88-vdW and 0.16 (18%) in RPBE. On average rev-vdW-DF2 put the 7 from the gas 0.56 eV (77%) too low, the 5 splittings on the surface 0.29 eV (31%) too low and the 3 recombinations 0.28 eV (22%) too high. In rev-vdW-DF2, 29 differences between them of over 0.2 eV (0.87 on average) were 58% off, and 86% had the right sign. So rev-vdW-DF2 missed our pass mark (0.2 eV and 25%, with differences under 50% off and 85% right in sign). RPBE met it. Trends between faces are barely tested. No measured case had a halogen, a precursor or a large ligand, or was on Mo or a silicide.", "In all 26 whole reactions that were checked against tabulated enthalpies (of metal halides, carbonyls and RuO₄), all four methods put the way from the gaseous precursor to the film too far uphill, by a mean 1.6 to 1.9 eV a molecule (47% to 57% of the mean size). Their spread doesn't show this error, and how it's shared among the steps is unknown.", "A random 162 steps were searched again on PET-MAD alone, about three times as hard and from another seed. In rev-vdW-DF2 its top was over 0.1 eV lower (about 14% of a typical barrier) in 24, and that much higher in 11. Only 10 of the lower ones were converged saddles that lead to the products, and those were at most 0.5 eV lower.", "As a test of the program alone, VASP made r²SCAN+rVV10 single points on the same structures for 1099 steps of smaller fragments without spin. Its barriers differed from our DFT code's by a mean 0.004 eV (0.6% of their mean size), and by at most 0.03."], "outcome": "The top is a saddle that was converged on DFT's forces, with a negative curvature along its mode. DFT relaxations from its two sides gave the structures before and after it. Those could stop at 0.05 eV/Å, so either may be a shelf and no true minimum.", "top_above_the_reactants_eV": {"rev-vdW-DF2": 0.74, "r²SCAN+rVV10": 0.83, "optB88-vdW": 0.76, "RPBE": 0.29, "range": "0.54 eV, 82% of their mean size (0.09 eV without RPBE)"}, "top_above_the_free_molecule_eV": {"rev-vdW-DF2": -1.87, "r²SCAN+rVV10": -1.94, "optB88-vdW": -2.06, "RPBE": -0.05, "range": "2.01 eV, 136% of their mean size (0.19 eV without RPBE)", "signs": "agree"}, "reaction_energy_eV": {"rev-vdW-DF2": -0.09, "r²SCAN+rVV10": -0.11, "optB88-vdW": 0.05, "RPBE": -0.45, "range": "0.50 eV, 286% of their mean size (0.16 eV without RPBE)", "signs": "differ"}, "rates": {"about": "By transition-state theory, at kT/h over the highest in free energy of the top and the two sides, with no tunnelling, diffusion or count of equivalent paths. Where two fragments meet, a constant is per site, and is to be multiplied by both coverages. The adsorbate's atoms vibrate harmonically on a rigid slab, with imaginary modes and those under 50 cm⁻¹ raised to that, which understates the entropy of what is loosely bound.", "°C": [200, 300, 400], "forward": {"rev-vdW-DF2_zero_point_change_to_the_top_eV": -0.04, "rev-vdW-DF2_prefactor_over_the_top_at_300_°C_per_s": "7.6e+13", "log10_rate_constant_per_s": {"rev-vdW-DF2": [6.3, 7.7, 8.7], "r²SCAN+rVV10": [5.4, 6.9, 8.0], "optB88-vdW": [6.1, 7.5, 8.5], "RPBE": [11.1, 11.6, 12.0], "range": [5.7, 4.7, 4.0], "range_without_RPBE": [0.9, 0.8, 0.7]}}, "backward": {"rev-vdW-DF2_zero_point_change_to_the_top_eV": -0.03, "rev-vdW-DF2_prefactor_over_the_top_at_300_°C_per_s": "8.7e+12", "log10_rate_constant_per_s": {"rev-vdW-DF2": [4.4, 5.9, 7.0], "r²SCAN+rVV10": [3.2, 4.9, 6.1], "optB88-vdW": [5.6, 6.9, 7.8], "RPBE": [5.3, 6.7, 7.6], "range": [2.4, 2.0, 1.7], "range_without_RPBE": [2.4, 2.0, 1.7]}}, "from_the_gas": {"about": "Of an ideal gas that is trapped at every collision, and then either leaves or takes this step, on 15 sites a nm².", "collisions_per_site_and_s_at_10_Pa": [5200.0, 4700.0, 4300.0], "log10_chance_per_collision": {"rev-vdW-DF2": [0.0, 0.0, 0.0], "r²SCAN+rVV10": [0.0, 0.0, 0.0], "optB88-vdW": [0.0, 0.0, 0.0], "RPBE": [-5.3, -5.3, -5.3], "range": [5.3, 5.3, 5.3], "range_without_RPBE": [0.0, 0.0, 0.0]}}}, "in_rev-vdW-DF2": {"apart": {"Al(CH3CH(CH2)CH3)2(dmap)*": "Al to 2 Al; O to 1 Al; N to 1 Al", "Al(CH3CH(CH2)CH3)2*": "Al to 4 Al; C to 1 Al", "dmap*": "O to 2 Al; N to 1 Al"}, "along_the_path": {"before": {"eV_against_the_top_on_the_structures_mesh": -0.66, "parting_Al1–O34_Å": 1.95, "bonded": "Al to 2 Al; O to 1 Al; N to 1 Al"}, "top": {"eV_against_the_top_on_the_structures_mesh": 0.0, "parting_Al1–O34_Å": 3.36, "bonded": "Al to 1 Al; O to 1 Al; N to 1 Al"}, "after": {"eV_against_the_top_on_the_structures_mesh": -0.45, "parting_Al1–O34_Å": 4.71, "bonded": "Al to 4 Al; C to 1 Al; O to 1 Al; N to 1 Al"}}, "at_the_top": {"bonds_to_the_slab_Å": {"Al1–Al(s)": [2.55], "O34–Al(s)": [1.78], "N38–Al(s)": [2.19]}, "own_bonds_Å": {"Al1–C2": 1.99, "C2–C5": 1.53, "C5–C7": 1.53, "C5–C11": 1.53, "Al1–C15": 2.03, "C15–C18": 1.54, "C18–C20": 1.53, "C18–C24": 1.53, "C28–C32": 1.52, "C32–O34": 1.4, "C32–C35": 1.55, "C35–N38": 1.51, "N38–C39": 1.49, "N38–C43": 1.49}, "bader_charge_e": "not given, as its basins were doubtful", "work_function_eV": {"clean": 4.24, "with_it": 3.54}, "largest_move_of_a_slab_atom_Å": 0.21, "wavenumbers_cm-1": "41i 14 32 42 54 55 58 66 69 83 90 101 109 127 135 142 177 195 221 223 236 240 246 258 262 267 284 301 325 329 333 334 365 384 402 413 421 435 463 509 557 568 594 613 652 793 803 813 865 883 892 896 924 928 936 938 946 960 979 990 996 1029 1032 1040 1078 1090 1103 1132 1138 1140 1148 1153 1165 1184 1200 1203 1238 1264 1291 1296 1298 1303 1307 1331 1338 1341 1345 1351 1360 1365 1383 1385 1400 1419 1420 1420 1424 1427 1428 1434 1434 1438 1440 1443 1446 1447 1448 1450 2519 2760 2832 2876 2877 2882 2895 2903 2907 2909 2913 2913 2922 2924 2927 2932 2964 2968 2977 2977 2980 2985 2987 2987 2990 2993 3001 3014 3015 3024", "structure_Å": "Al1 0.00 0.00 2.42; C2 -0.88 -0.78 4.03; H3 -1.86 -0.26 4.04; H4 -0.36 -0.47 4.96; C5 -1.11 -2.30 4.06; H6 -1.54 -2.60 3.08; C7 0.22 -3.04 4.24; H8 0.71 -2.72 5.18; H9 0.08 -4.13 4.29; H10 0.91 -2.83 3.41; C11 -2.11 -2.69 5.15; H12 -2.28 -3.78 5.18; H13 -3.08 -2.20 5.00; H14 -1.73 -2.39 6.14; C15 1.17 1.59 2.88; H16 1.83 2.02 2.09; H17 0.44 2.41 3.08; C18 2.07 1.39 4.12; H19 1.42 1.09 4.97; C20 2.78 2.69 4.50; H21 3.45 3.02 3.68; H22 3.40 2.57 5.41; H23 2.06 3.50 4.69; C24 3.09 0.27 3.90; H25 3.73 0.12 4.78; H26 2.60 -0.70 3.67; H27 3.75 0.51 3.04; C28 -4.00 2.35 3.84; H29 -4.55 3.12 4.41; H30 -3.22 1.92 4.49; H31 -4.70 1.54 3.57; C32 -3.37 2.92 2.58; H33 -4.22 3.33 1.96; O34 -2.72 1.90 1.87; C35 -2.41 4.10 2.87; H36 -1.43 3.86 2.43; H37 -2.27 4.21 3.96; N38 -2.81 5.46 2.36; C39 -1.78 6.40 2.87; H40 -1.75 6.36 3.98; H41 -0.79 6.13 2.48; H42 -2.02 7.43 2.56; C43 -4.11 5.87 2.96; H44 -4.34 6.90 2.66; H45 -4.03 5.82 4.06; H46 -4.92 5.21 2.61; Al(s) -0.76 -0.41 0.03; Al(s) -2.78 1.67 0.11; Al(s) -2.82 5.62 0.17"}}, "notes": ["Whatever has over nine atoms other than H is in a wider cell than the rest. Each energy is taken against its own cell's clean slab.", "No barrier was sought between the gas and its adsorbed state."], "run_times": ["a search for a fragment's poses with the learned potential PET-MAD (172 atoms): 3,045 s on 16 vCPUs (Intel Xeon).", "a search for a step's saddles with the learned potential PET-MAD (172 atoms): 2,761 s on 16 vCPUs (Intel Xeon).", "rev-vdW-DF2 search for a saddle and its ends in our DFT code, with the learned potential PET-MAD choosing the steps, 2 runs (172 atoms): 376 to 9,561 s each on 16 vCPUs (AMD EPYC, Intel Xeon).", "rev-vdW-DF2 relaxation of a slab in our DFT code (126 atoms): 69 s on 16 vCPUs (Intel Xeon).", "rev-vdW-DF2 single point on a slab in our DFT code, with a search for lower electronic states, 3 runs (126 to 172 atoms): 56 to 2,471 s each on 16 vCPUs (Intel Xeon).", "r²SCAN+rVV10 single point on a slab in our DFT code, with a search for lower electronic states, 2 runs (126 to 172 atoms): 276 to 351 s each on 16 vCPUs (AMD EPYC).", "optB88-vdW single point on a slab in our DFT code, with a search for lower electronic states, 2 runs (126 to 172 atoms): 122 to 435 s each on 16 vCPUs (AMD EPYC, Intel Xeon).", "RPBE single point on a slab in our DFT code, with a search for lower electronic states, 2 runs (126 to 172 atoms): 76 to 316 s each on 16 vCPUs (AMD EPYC, Intel Xeon).", "searches for saddles and their ends with a learned potential, and not DFT (172 atoms): 40 s on one shared H100.", "rev-vdW-DF2 force constants of an adsorbate by finite differences in our DFT code, 8 runs (172 atoms): 802 to 5,179 s each on 16 vCPUs (AMD EPYC, Intel Xeon)."]}